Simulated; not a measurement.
{"formula": "BaLa2Ag2Sn2", "space_group": "R-3m", "property": "plasma frequency and Fermi velocity", "method": {"name": "r²SCAN", "program": "The DFT code and BoltzTraP2 26.3.1", "known_error": "In our tests on 28 metals, its plasma frequencies missed the measured ones by 13% in the median and were mostly too high, most of all in the magnets Fe and FeSn, at 1.7 and 2.6 times the measured."}, "notes": ["BoltzTraP2 interpolated the bands from 2317 irreducible k-points. The sums over the Fermi surface are at 300 K, without spin–orbit coupling. The plasma frequency is Drude's, unscreened. All electrons are taken to have one mean free path λ, which isn't calculated. Correlations that make electrons heavier are left out."], "caution": "Some of these results are doubtful; see the notes after them.", "structure": {"cell": {"a": 4.946, "c": 29.792}, "sites": [["Ba", "3a", 0, 0, 0], ["La", "6c", 0, 0, 0.14], ["Ag", "6c", 0, 0, 0.4336], ["Sn", "6c", 0, 0, 0.2553]], "relaxed_in": "r²SCAN", "starting_structure": "a calculated one from the Alexandria database"}, "values": {"plasma_frequency_eV": 0.57, "rms_fermi_velocity_1e5_m_per_s": 2.38, "resistivity_times_mean_free_path_1e-16_ohm_m2": 390, "lowest_plasma_frequency_eV": 0.55, "highest_plasma_frequency_eV": 0.61, "resistivity_times_mean_free_path_along_best_axis_1e-16_ohm_m2": 313, "resistivity_times_mean_free_path_along_worst_axis_1e-16_ohm_m2": 444}, "ground_state": {"method": "r²SCAN", "program": "dft", "energy_above_hull_meV_per_atom": 105, "magnetic_order": "none"}, "notes_on_the_results": {"notes": ["The plasma frequency is 0.55 eV in the ab plane and 0.61 along c, with a root mean square of 0.57. On their own k-mesh, these sums have 0.066 states per eV and atom at the Fermi level.", "The resistivity times λ is 444 × 10⁻¹⁶ Ω m² in the ab plane and 313 along c, with a harmonic mean of 390.", "In this method it has few carriers, whose number rests on a slight overlap of the bands, so these figures are only rough.", "The remaining notes are on the crystal's structure and ground state.", "The ground state's bands, in r²SCAN, touch or overlap only slightly, and that functional can close a real gap."]}, "run_times": {"this_property": ["r²SCAN single point with band energies (7 atoms, 256 k-points, bands at 49 k-points): 17 s on 4 vCPUs (Intel Xeon).", "r²SCAN single point with band energies, 8 runs (7 atoms, 256 k-points): from 9 s (bands at 320 k-points) to 44 s (bands at 2,317 k-points) on 16 vCPUs, summing to 2.3 min.", "BoltzTraP2, band interpolation and Boltzmann transport, 5 runs (7 atoms, 4 bands): from 3 s (319 irreducible k-points) to 27 s (2,317 irreducible k-points) on 4 vCPUs (Intel Xeon), summing to 43 s.", "Together these used 41 vCPU-minutes."]}}